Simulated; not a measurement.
{"formula": "TiIrZnAl", "space_group": "F-43m", "property": "band gap", "method": {"name": "HSE06, without phonons or spin–orbit coupling, but for the values that name the coupling", "program": "dft", "known_error": "In our tests on nine compounds of Pd, Pt or Ir without moments, none an oxide, fluoride or chloride, HSE06 missed the measured gap by 0.3 eV on average, either way."}, "notes": ["In our tests on eight semiconductors of Ru or Ir, HSE06's gaps were 0.3 eV wider than measured on average, and r²SCAN's were the nearer in six.", "The change that spin–orbit coupling makes to the gap is from HSE06 made self-consistent with it."], "structure": {"cell": {"a": 6.117}, "sites": [["Ti", "4a", 0, 0, 0], ["Ir", "4c", 0.25, 0.25, 0.25], ["Zn", "4d", 0.75, 0.75, 0.75], ["Al", "4b", 0.5, 0.5, 0.5]], "relaxed_in": "r²SCAN", "starting_structure": "a calculated one from the Alexandria database"}, "values": {"band_gap_eV": 0.71, "gap_type": "indirect", "valence_top_at": "L", "conduction_bottom_at": "X", "least_direct_gap_eV": 1.4, "least_direct_gap_at": "L", "band_gap_with_spin_orbit_eV": 0.71, "least_direct_gap_with_spin_orbit_eV": 1.33}, "ground_state": {"method": "r²SCAN", "program": "dft", "energy_above_hull_meV_per_atom": 0, "band_gap_eV": 0.42, "band_gap_with_spin_orbit_eV": 0.39, "magnetic_order": "none"}, "run_times": {"this_property": ["HSE06 single point with band energies (4 atoms, 7×7×7 k-mesh, bands at 3 k-points): 13 s on 16 vCPUs (AMD EPYC).", "HSE06 single point (4 atoms, 4×4×4 k-mesh): 5 s on 16 vCPUs (AMD EPYC).", "HSE06+SOC single point (4 atoms, 4×4×4 k-mesh): 13 s on 16 vCPUs (AMD EPYC).", "Together these used 8.3 vCPU-minutes."]}}